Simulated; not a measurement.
{"formula": "TlSr2Al2F11", "space_group": "I4/mmm", "property": "orbital make-up of the electronic states", "method": {"name": "r²SCAN, with Löwdin's projections of the states", "program": "our DFT code", "known_error": "In our tests on 61 crystals, our DFT code and VASP agreed within 0.05 eV on a centre and 1 point on a share nine times in ten, but another choice of orbitals often changes a share by 10 to 60% of itself, and typically moves a centre by 0.1 eV, or by 0.3 for an early metal's d and 0.7 for a metal's p."}, "notes": ["Our DFT code projects the states on free atoms' orbitals, made orthogonal by Löwdin's method, and our own script averages over energy, so counts and shares are approximate.", "A shell's centre is the mean energy of the middle 80% of its filled states, over all its element's atoms, and its marks are the means around their 10% and 90% points. Its count includes its share of the bonds, so a formally empty shell has one too.", "What a shell has below the lowest energy that is counted, as in the 2s bands of N, O and F, is left out, so its count can be short.", "Energies are from the valence-band top, and states are counted down to −12 eV, or −17 for Tl 6s. A shell may have gaps between its marks, so its centre is a mean and needn't be a level. Weight in a distant band can pull a mark far out, and the centre too.", "The shares of the highest filled and the lowest empty state are means over any states that are degenerate with them. Those within 0.3 eV can differ, since a flatter band nearby can outweigh that state.", "The rest of the states lies in shells that aren't named, such as most elements' outer s, or in no orbital, as between the atoms. Most metals' empty p shells aren't projected on, so their neighbours' counts and shares take in part of that weight.", "The empty d shell of Sr is projected on for the shares, and not for the counts.", "The d shell of Sr is wide enough to take in part of the neighbours' states, so its weight in the filled states can be too high.", "These states are calculated without spin–orbit coupling, which would split Tl 6p.", "The remaining notes are on the crystal's structure and ground state.", "Without spin–orbit coupling, the gap in r²SCAN of a halide of Tl or Pb is typically about 10% too narrow.", "With spin–orbit coupling a gap in r²SCAN is usually too narrow, so it needn't be nearer the real one than the gap without."], "structure": {"cell": {"a": 5.658, "c": 14.346}, "sites": [["Tl", "2a", 0, 0, 0], ["Sr", "4d", 0, 0.5, 0.25], ["Al", "4e", 0, 0, 0.3754], ["F", "2b", 0, 0, 0.5], ["F", "4e", 0, 0, 0.2484], ["F", "16m", 0.2242, 0.2242, 0.3672]], "relaxed_in": "r²SCAN", "starting_structure": "a calculated one, made by putting other elements into a structure from the Materials Project or the Crystallography Open Database and relaxing it with the learned potential PET-OMat"}, "values": {"filled_shells": {"Tl 6s": {"electrons_per_atom": 1.9, "centre_eV": -0.94, "lower_mark_eV": -3.9, "upper_mark_eV": 0.0}, "Tl 6p": {"electrons_per_atom": 0.3, "centre_eV": -2.93, "lower_mark_eV": -4.4, "upper_mark_eV": -1.6}, "Al 3p": {"electrons_per_atom": 0.5, "centre_eV": -3.93, "lower_mark_eV": -5.2, "upper_mark_eV": -2.6}, "F 2p": {"electrons_per_atom": 5.7, "centre_eV": -2.66, "lower_mark_eV": -4.4, "upper_mark_eV": -1.4}}, "shares_within_0.3_eV_of_the_valence_band_top_percent": {"Tl 6s": 59, "F 2p": 37, "Sr 4d": 1, "Al 3p": 1, "the rest": 2}, "shares_within_0.3_eV_of_the_conduction_band_bottom_percent": {"Tl 6p": 75, "Sr 4d": 7, "F 2p": 5, "Al 3p": 2, "the rest": 11}, "shares_of_the_highest_filled_state_percent": {"Tl 6s": 64, "F 2p": 34, "Sr 4d": 1, "the rest": 1}, "shares_of_the_lowest_empty_state_percent": {"Tl 6p": 74, "Sr 4d": 7, "F 2p": 5, "Al 3p": 1, "the rest": 12}}, "ground_state": {"method": "r²SCAN", "program": "our DFT code", "energy_above_hull_meV_per_atom": 9, "magnetic_order": "none"}, "run_times": {"this_property": ["Our DFT code, r²SCAN single point with density of states, 2 runs (16 atoms, 5×5×5 k-mesh, 11×11×11 k-mesh for the density of states): 8 to 37 s each on 16 vCPUs.", "Of these, the runs added for the analysis of the shells (methods run: r²SCAN) used 9.9 vCPU-minutes.", "Of these, the runs added for the analysis of the band edges (methods run: r²SCAN) used 2.1 vCPU-minutes.", "A calculation may also rest on runs that weren't added for it."]}}